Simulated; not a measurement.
{"formula": "Ba2Ta2O7", "space_group": "Imma", "property": "Seebeck coefficient against doping and temperature", "of": {"carriers": "electrons"}, "method": {"name": "Boltzmann equation at a constant relaxation time, on r²SCAN's bands with spin–orbit coupling", "program": "The DFT code and BoltzTraP2 26.3.1", "known_error": "In our only tests with gaps over 1 eV in r²SCAN, on three oxides and TiCoSb, whose gaps reach 2.2 eV, it fell short of all 14 measured coefficients, typically by a third."}, "notes": ["BoltzTraP2 interpolated the bands from 111 k-points that symmetry leaves distinct, and misses further points near the edges by about 4 meV.", "Each mass is that of one parabolic band with as many electrons and the same conductivity or Seebeck coefficient.", "The values without an axis are for grains of all orientations side by side.", "While one sign of carrier conducts, the coefficient depends on how the relaxation time changes with energy, and not on its length. The second set of values has scattering in proportion to the density of states, which in doped crystals missed measurements by more, nearly always falling short, and sometimes had the wrong sign.", "Doping only moves the Fermi level in the static crystal's bands, which is crude at 10²¹ per cm³. Phonon drag and polarons are left out, and whether the crystal can be so doped or so heated isn't calculated.", "The remaining notes are on the crystal's structure and ground state.", "In a wide-gap oxide of Ti, V, Nb, Ta, Mo or W, the gap in r²SCAN is typically 0 to 15% below the measured edge of absorption, by our tests.", "With spin–orbit coupling a gap in r²SCAN is usually too narrow, so it needn't be nearer the real one than the gap without."], "values": {"net_doping_per_cm3": [1e+18, 1e+19, 1e+20, 1e+21], "seebeck_coefficient_microvolt_per_K": {"300 K": [-452, -259, -102, -44], "600 K": [-563, -367, -190, -76], "900 K": [-637, -440, -252, -103]}, "seebeck_coefficient_with_scattering_by_density_of_states_microvolt_per_K": {"300 K": [-391, -201, -50, -9], "600 K": [-483, -287, -107, -8], "900 K": [-546, -348, -159, -21]}, "seebeck_coefficient_by_axis_microvolt_per_K": {"a": {"300 K": [-456, -263, -108, -47], "600 K": [-572, -376, -199, -80], "900 K": [-646, -449, -261, -105]}, "b": {"300 K": [-449, -256, -98, -38], "600 K": [-555, -359, -180, -69], "900 K": [-627, -430, -242, -98]}, "c": {"300 K": [-449, -256, -99, -45], "600 K": [-559, -363, -186, -76], "900 K": [-634, -437, -250, -104]}}, "conductivity_over_relaxation_time_1e18_per_ohm_m_s": {"300 K": [0.038, 0.37, 3.3, 21], "600 K": [0.031, 0.31, 2.9, 19], "900 K": [0.025, 0.25, 2.4, 16]}, "conductivity_over_relaxation_time_by_axis_1e18_per_ohm_m_s": {"a": {"300 K": [0.048, 0.48, 4.4, 32], "600 K": [0.042, 0.42, 3.9, 29], "900 K": [0.035, 0.35, 3.3, 25]}, "b": {"300 K": [0.043, 0.42, 3.6, 19], "600 K": [0.034, 0.34, 3.0, 18], "900 K": [0.026, 0.26, 2.4, 15]}, "c": {"300 K": [0.022, 0.22, 1.9, 11], "600 K": [0.018, 0.18, 1.6, 10], "900 K": [0.014, 0.14, 1.3, 9.0]}}, "fermi_level_above_the_conduction_band_bottom_eV": {"300 K": [-0.07, -0.01, 0.09, 0.3], "600 K": [-0.21, -0.08, 0.06, 0.28], "900 K": [-0.38, -0.19, 0.0, 0.25]}, "conductivity_mass_in_electron_masses": {"300 K": [0.75, 0.76, 0.86, 1.3], "600 K": [0.9, 0.9, 0.99, 1.5], "900 K": [1.1, 1.1, 1.2, 1.7]}, "seebeck_mass_in_electron_masses": {"300 K": [0.72, 0.73, 0.8, 1.5], "600 K": [0.86, 0.87, 0.95, 1.3], "900 K": [1.0, 1.0, 1.1, 1.2]}, "highest_power_factor_over_relaxation_time_1e10_W_per_m_K2_s": {"300 K": 4.6, "600 K": 13, "900 K": 20}, "doping_at_that_power_factor_per_cm3": {"300 K": 7e+20, "600 K": 5e+20, "900 K": 5e+20}, "seebeck_coefficient_at_that_power_factor_microvolt_per_K": {"300 K": -55, "600 K": -106, "900 K": -148}, "with_a_coefficient_of_at_least_100_microvolt_per_K": {"highest_power_factor_over_relaxation_time_1e10_W_per_m_K2_s": {"300 K": 3.5}, "doping_at_that_power_factor_per_cm3": {"300 K": 6e+19}, "seebeck_coefficient_at_that_power_factor_microvolt_per_K": {"300 K": -127}}, "gap_of_these_bands_eV": 3.35}, "structure": {"cell": {"a": 7.647, "b": 10.698, "c": 7.971}, "sites": [["Ba", "4a", 0, 0, 0], ["Ba", "4c", 0.25, 0.25, 0.25], ["Ta", "4b", 0, 0, 0.5], ["Ta", "4d", 0.25, 0.25, 0.75], ["O", "4e", 0, 0.25, 0.8358], ["O", "8h", 0, 0.0906, 0.2901], ["O", "16j", 0.1895, 0.1187, 0.5821]], "relaxed_in": "r²SCAN", "starting_structure": "a calculated one from the Materials Project"}, "ground_state": {"method": "r²SCAN", "program": "dft", "energy_above_hull_meV_per_atom": 52, "magnetic_order": "none"}, "notes_on_the_results": {"notes": ["The bands have a gap of 3.35 eV, against a gap of 3.48 eV without spin–orbit coupling.", "Within 0.3 eV of their bottom, the conduction bands have minima at Γ (one valley) and at Γ (one valley, 0.26 eV higher).", "The highest power factor is sought among the dopings of 10¹⁷ to 10²¹ per cm³ that give the coefficient the carriers' own sign, and leave the Fermi level within 0.5 eV of the gap. At 300 K its coefficient is under 100 μV/K in size, so the carriers' own conduction of heat would leave a poor thermoelectric.", "The remaining notes are on the crystal's structure and ground state.", "Another structure of this formula, one from the Materials Project in space group Cmcm, lies 38 meV per atom below the crystal."]}, "run_times": {"this_property": ["r²SCAN+SOC single point with band energies, 3 runs (22 atoms, 3×3×3 k-mesh): from 19 s (bands at 13 k-points) to 63 s (bands at 111 k-points) on 16 vCPUs (AMD EPYC), summing to 1.8 min.", "BoltzTraP2, band interpolation and Boltzmann transport (22 atoms, 20 bands, 111 irreducible k-points): 5 s on 4 vCPUs (AMD EPYC).", "BoltzTraP2, band interpolation and search for valleys (22 atoms, 20 bands, 111 irreducible k-points): 2 s on 4 vCPUs (AMD EPYC).", "Together these used 29 vCPU-minutes."]}}